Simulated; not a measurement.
{"formula": "Ti4FeRu3", "space_group": "Pmmm", "property": "altermagnetism and spin splitting", "method": {"name": "r²SCAN", "program": "dft", "known_error": "Its classing of a given order agreed with a second analysis for all 137 antiferromagnets in our tests, so it is as sure as the calculated order and structure."}, "notes": ["The remaining notes are on the crystal's structure and ground state.", "r²SCAN puts the magnetic metals Cr, Fe and Co too low in energy beside many of their compounds, so one that has been made can seem unstable, most of all where that element is among its competing phases.", "A non-collinear magnetic order, of which none was calculated, may be lower.", "r²SCAN can give a metal moments that are too large, or that the real one lacks, and can choose the wrong order."], "structure": {"cell": {"a": 3.054, "b": 4.299, "c": 8.582}, "sites": [["Ti", "1a", 0, 0, 0], ["Ti", "1c", 0, 0, 0.5], ["Ti", "2r", 0, 0.5, 0.2433], ["Fe", "1f", 0.5, 0.5, 0], ["Ru", "1h", 0.5, 0.5, 0.5], ["Ru", "2s", 0.5, 0, 0.2475]], "relaxed_in": "r²SCAN", "starting_structure": "a calculated one from the Alexandria database"}, "values": {"is_altermagnet": false, "largest_spin_moment_within_a_sphere_μB": 1.07}, "ground_state": {"method": "r²SCAN", "program": "dft", "energy_above_hull_meV_per_atom": 11, "magnetic_order": "antiferromagnetic"}, "notes_on_the_results": {"notes": ["In the calculated order, spins are parallel out to 7.47 Å, and opposed in all of the Fe–Fe pairs at 8.58 Å and in none at 8.60 Å. The real crystal's pattern can be another.", "It isn't an altermagnet, since a translation takes one spin's atoms to the other's, which makes the two spins' bands the same at every k-point. None of the orders that were searched is one."]}}